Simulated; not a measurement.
{"formula": "LaZn4Ge3", "space_group": "P4/mmm", "property": "relaxed structure and formation energy", "method": {"name": "r²SCAN", "program": "dft", "known_error": "On alloys and other crystals with few anions or none in our tests, it missed measured formation enthalpies by 0.05 eV per atom and volumes by 1.5% on average. Its competing phases and elements may have used any of our builds. Put on one zero, their energies agreed within 0.13 meV per atom in nine of ten, but about one magnetic run in fifty ended in another state."}, "notes": ["A learned potential took the relaxation's first steps, and DFT finished it. No distortion of lower symmetry was looked for, except any that an order of spins or orbitals brings, so the crystal may be unstable against one.", "The hull is built from a list of measured and predicted phases of these elements, in the same method. Most of those were relaxed by a learned potential and then loosely by DFT, which in a few left the potential's cell as it was.", "The states at the Fermi level are averaged over about 0.1 eV.", "A label such as Ge1 counts that element's sites, in the structure's order.", "The formation energy is relative to double hcp La, hcp Zn and diamond Ge.", "Our list of phases has no other structure of this formula, so none was compared."], "structure": {"cell": {"a": 4.475, "c": 7.589}, "sites": [["La", "1a", 0, 0, 0], ["Zn", "4i", 0, 0.5, 0.3266], ["Ge", "1b", 0, 0, 0.5], ["Ge", "2h", 0.5, 0.5, 0.1615]], "relaxed_in": "r²SCAN", "before_relaxation": {"source": "a calculated one from the Alexandria database", "space_group": "P4/mmm", "cell": {"a": 4.525, "c": 7.644}, "sites": [["La", "1a", 0, 0, 0], ["Zn", "4i", 0, 0.5, 0.3247], ["Ge", "1b", 0, 0, 0.5], ["Ge", "2h", 0.5, 0.5, 0.1611]]}}, "values": {"formation_energy_eV_per_atom": -0.295, "energy_above_hull_meV_per_atom": 66, "cohesive_energy_eV_per_atom": 2.98, "band_gap_eV": 0.0, "states_at_fermi_level_per_eV_per_atom": 0.22, "unenhanced_sommerfeld_coefficient_mJ_per_K2_per_mol_of_atoms": 0.51, "density_g_per_cm3": 6.76, "volume_Å3_per_atom": 19.0, "magnetic_order": "none", "dimensions_of_bonding": 3, "is_polar": false, "nearest_neighbours_Å": {"Ge–Ge": 2.45, "Zn–Ge": 2.56, "La–Zn": 3.34}, "neighbours": {"La": "8 Zn at 3.34 Å and 8 Ge at 3.39 Å [2 more Ge at 3.79 Å]", "Zn": "4 Ge (2 at 2.56 and 2 at 2.60 Å), 5 Zn (1 at 2.63 and 4 at 3.16 Å) and 2 La at 3.34 Å", "Ge1": "8 Zn at 2.60 Å [cube]", "Ge2": "1 Ge at 2.45 Å, 4 Zn at 2.56 Å and 4 La at 3.39 Å"}, "lowest_mixture_of_other_formulas": [{"formula": "La2Zn6Ge3", "space_group": "P-62m", "share_of_atoms": 0.619, "formation_energy_eV_per_atom": -0.513, "structure_is_from": "the Materials Project"}, {"formula": "Ge", "share_of_atoms": 0.206}, {"formula": "LaZn13", "space_group": "Fm-3c", "share_of_atoms": 0.175, "formation_energy_eV_per_atom": -0.249, "structure_is_from": "the Materials Project"}], "energy_above_that_mixture_meV_per_atom": 66}, "notes_on_the_results": {"notes": ["No lower state came from starting with parallel or opposed spins."]}, "run_times": {"relaxation_and_ground_state": ["The learned potential PET-MAD, first guess at the structure, which DFT may not use (8 atoms): 18 s on 4 vCPUs (AMD EPYC).", "r²SCAN single point, 10 runs: from 6 s (8 atoms, 192 k-points, light settings) to 16 s (16 atoms, 128 k-points, spin-polarised, light settings) on 4 vCPUs (AMD EPYC), summing to 1.8 min.", "r²SCAN single point (16 atoms, 96 k-points, spin-polarised, light settings): 10 s on 16 vCPUs (AMD EPYC).", "r²SCAN relaxation (8 atoms, 294 k-points, 5 steps): 11 s on 4 vCPUs (AMD EPYC).", "r²SCAN single point with band energies (8 atoms, 294 k-points, bands at 163 k-points): 7 s on 16 vCPUs (AMD EPYC).", "Together these used 14 vCPU-minutes."]}}